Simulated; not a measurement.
{"formula": "InVCl4", "space_group": "C2/c", "property": "relaxed structure and formation energy", "method": {"name": "r²SCAN+U+rVV10 (U = 1 eV on V)", "program": "dft", "known_error": "On oxides and halides with a U in our tests, it missed measured formation enthalpies by 0.03 eV per atom and volumes by 2% on average. Its competing phases and elements may have used any of our builds. Put on one zero, their energies agreed within 0.13 meV per atom in nine of ten, but about one magnetic run in fifty ended in another state."}, "notes": ["A learned potential took the relaxation's first steps, and DFT finished it. No distortion of lower symmetry was looked for, except any that an order of spins or orbitals brings, so the crystal may be unstable against one.", "The hull is built from a list of measured and predicted phases of these elements, in the same method. Most of those were relaxed by a learned potential and then loosely by DFT, which in a few left the potential's cell as it was.", "The energies of the metals with a U, and of O₂, F₂ and Cl₂, each have a shift that is fitted to measured formation enthalpies.", "A label such as Cl1 counts that element's sites, in the structure's order.", "The formation energy is relative to fcc In, V's fitted energy and Cl₂'s fitted energy.", "Our list of phases has no other structure of this formula, so none was compared.", "In our tests on five chlorides and bromides, the gap in r²SCAN with a U was up to 1.5 eV too narrow.", "r²SCAN+U+rVV10 can choose the wrong magnetic order, or give one to a crystal that really has none."], "caution": "Some of these results are doubtful; see the notes after them.", "values": {"formation_energy_eV_per_atom": -1.296, "energy_above_hull_meV_per_atom": 136, "band_gap_eV": 0.78, "gap_is_direct": false, "least_direct_gap_eV": 0.79, "density_g_per_cm3": 3.25, "volume_Å3_per_atom": 26.15, "magnetic_order": "ferromagnetic", "kind_of_order_is_decided_in_this_method": false, "net_moment_μB_per_formula_unit": 2.0, "dimensions_of_bonding": 3, "is_polar": false, "nearest_neighbours_Å": {"V–Cl": 2.34, "In–Cl": 3.01}, "neighbours": {"In": "6 Cl (2 at 3.01, 2 at 3.06 and 2 at 3.55 Å) [2 more Cl at 3.83 Å]", "V": "6 Cl (2 at 2.34, 2 at 2.40 and 2 at 2.43 Å) [VCl₆ octahedron, angles 85 to 97°]", "Cl1": "2 V at 2.40 and 2.43 Å (95° apart) and 1 In at 3.55 Å", "Cl2": "1 V at 2.34 Å and 2 In at 3.01 and 3.06 Å"}, "shortest_distances_of_other_pairs_Å": {"V–V": 3.57}, "lowest_mixture_of_other_formulas": [{"formula": "VCl2", "space_group": "P-3m1", "share_of_atoms": 0.5, "formation_energy_eV_per_atom": -1.623, "structure_is_from": "the Materials Project"}, {"formula": "InCl3", "space_group": "C2/m", "share_of_atoms": 0.278, "formation_energy_eV_per_atom": -1.377, "structure_is_by_analogy": true}, {"formula": "In7Cl9", "space_group": "Pa-3", "share_of_atoms": 0.222, "formation_energy_eV_per_atom": -1.074, "structure_is_from": "the Materials Project"}], "energy_above_that_mixture_meV_per_atom": 136}, "structure": {"cell": {"a": 8.959, "b": 12.908, "c": 6.075, "beta": 116.7}, "sites": [["In", "4e", 0, 0.1476, 0.25], ["V", "4e", 0, 0.573, 0.25], ["Cl", "8f", 0.1727, 0.4448, 0.1922], ["Cl", "8f", 0.1571, 0.2959, 0.687]], "relaxed_in": "r²SCAN+U+rVV10 (U = 1 eV on V)", "before_relaxation": {"source": "a calculated one from the Alexandria database", "space_group": "C2/c", "cell": {"a": 9.515, "b": 13.538, "c": 6.39, "beta": 106.87}, "sites": [["In", "4e", 0, 0.238, 0.25], ["V", "4e", 0, 0.5663, 0.25], ["Cl", "8f", 0.1419, 0.4394, 0.1341], ["Cl", "8f", 0.1596, 0.3122, 0.6937]]}}, "notes_on_the_results": {"notes": ["The crystal's relaxation moved far from the starting structure.", "Through its 6 Cl, In shares edges with 2 In, and corners with 8 V. Through its 6 Cl, V shares edges with 2 V, and corners with 8 In.", "The magnetic order is undecided, since the lowest states are too close to rank with confidence.", "The gap depends on the order: in r²SCAN+U+rVV10 and on the same k-points, another state, with opposed spins and no net moment, has a gap that is 0.13 eV wider.", "Occupations of the d shells' natural orbitals, out of 1 for each spin, with U = 1 eV on V: V, majority 0.99 × 2, 0.34, 0.24, 0.19 and minority 0.24, 0.21, 0.10, 0.06 × 2.", "The electrons with a U may settle in several states, and this is the lowest that a search found in this cell.", "The band gap is indirect, from a point near k = (0.51, 0.06, −0.22) to the zone-boundary point k = (0.5, 0.5, 0). Both edges of the gap belong to the majority spin. The least direct gap within one spin lies at a point near k = (0.53, 0.04, −0.2). Here k is in the reciprocal axes of the conventional cell."]}, "run_times": {"relaxation_and_ground_state": ["The learned potential PET-OMat, first guess at the structure, which DFT may not use (12 atoms): 8 s on 4 vCPUs (Intel Xeon).", "r²SCAN+U+rVV10 single point, 5 runs (12 atoms): from 12 s (60 k-points, light settings) to 25 s (24 k-points, spin-polarised) on 4 vCPUs (Intel Xeon), summing to 88 s.", "r²SCAN+U+rVV10 single point, 21 runs (spin-polarised): from 5 s (12 atoms, 80 k-points, light settings) to 43 s (24 atoms, 40 k-points, light settings) on 16 vCPUs, summing to 5.9 min.", "r²SCAN+U+rVV10 search for the lowest filling of the orbitals, 2 runs (12 atoms, 12 k-points, spin-polarised, light settings): 36 to 68 s each on 4 vCPUs (Intel Xeon).", "r²SCAN+U+rVV10 relaxation, 6 runs (spin-polarised): from 12 s (12 atoms, 60 k-points, 5 steps) to 2.7 min (48 atoms, 48 k-points, 4 steps) on 16 vCPUs, summing to 4.4 min.", "r²SCAN+U+rVV10 single point with band energies, 3 runs (12 atoms, 192 k-points, spin-polarised): from 22 s (bands at 131 k-points) to 24 s (bands at 25 k-points) on 16 vCPUs (Intel Xeon), summing to 68 s.", "Together these used 3.3 vCPU-hours."]}}